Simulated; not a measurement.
{"formula": "C40H26Br2", "space_group": "C2", "property": "relaxed structure and formation energy", "method": {"name": "r²SCAN+rVV10", "program": "dft", "known_error": "On molecular and organic crystals with hydrogen in our tests, none with a Hubbard U, it put 14 formation energies 0.1 eV per atom below their measured enthalpies, and made volumes 5% too small, on average. Its competing phases and elements may have used any of our builds. Put on one zero, their energies agreed within 0.13 meV per atom in nine of ten, but about one magnetic run in fifty ended in another state."}, "notes": ["The hull is built from a list of measured and predicted phases of these elements, in the same method. Most of those were relaxed by a learned potential and then loosely by DFT, which in a few left the potential's cell as it was.", "The formation energy leaves out zero-point energy, which matters with so much hydrogen.", "The cohesive energy is relative to free atoms, and not to free molecules.", "An organic compound can lie far above the hull and still keep, since its bonds change only over high barriers.", "The groups are judged by their atoms' distances, and leave out bonds to metals.", "A label such as C1 counts that element's sites, in the structure's order.", "The formation energy is relative to graphite, H₂ molecules and solid Br₂.", "Our list of phases has no other structure of this formula, so none was compared.", "In a crystal of molecules, the gap in r²SCAN+rVV10 was typically 35 to 45% narrower than by G₀W₀ in our tests."], "structure": {"cell": {"a": 25.576, "b": 5.44, "c": 10.976, "beta": 110.98}, "sites": [["C", "4c", 0.021, -0.0004, 0.2383], ["C", "4c", 0.0268, 0.7795, 0.0429], ["C", "4c", 0.0351, 0.0241, 0.3721], ["C", "4c", 0.0408, 0.8018, 0.1859], ["C", "4c", 0.0692, 0.8495, 0.4564], ["C", "4c", 0.0758, 0.6303, 0.2714], ["C", "4c", 0.075, 0.7822, 0.9982], ["C", "4c", 0.08, 0.6132, 0.9066], ["C", "4c", 0.0894, 0.6526, 0.4053], ["C", "4c", 0.1151, 0.9693, 0.044], ["C", "4c", 0.123, 0.6391, 0.859], ["C", "4c", 0.1376, 0.4827, 0.7625], ["C", "4c", 0.1574, 1, 0.9943], ["C", "4c", 0.1608, 0.8364, 0.9], ["C", "4c", 0.188, 0.6126, 0.7528], ["C", "4c", 0.2001, 0.8242, 0.8317], ["C", "4c", 0.2212, 0.5486, 0.6821], ["C", "4c", 0.2235, 0.4202, 0.2389], ["C", "4c", 0.2346, 0.2035, 0.311], ["C", "4c", 0.2437, 0.9802, 0.8343], ["H", "4c", 0.0056, 0.1348, 0.8276], ["H", "4c", 0.0199, 0.1813, 0.4104], ["H", "4c", 0.0497, 0.4661, 0.8728], ["H", "4c", 0.0801, 0.8686, 0.5611], ["H", "4c", 0.092, 0.4763, 0.2329], ["H", "4c", 0.1032, 0.4731, 0.6679], ["H", "4c", 0.1166, 0.5167, 0.4693], ["H", "4c", 0.1116, 0.0962, 0.1169], ["H", "4c", 0.1468, 0.2924, 0.7958], ["H", "4c", 0.187, 0.1498, 0.0284], ["H", "4c", 0.1893, 0.5392, 0.238], ["H", "4c", 0.2138, 0.3827, 0.6239], ["H", "4c", 0.2471, 0.6462, 0.1071], ["Br", "4c", 0.1863, 0.1026, 0.3991]], "relaxed_in": "r²SCAN+rVV10", "before_relaxation": {"source": "a measured one from the Crystallography Open Database", "space_group": "C2", "cell": {"a": 25.721, "b": 5.527, "c": 11.027, "beta": 110.52}, "sites": [["C", "4c", 0.0216, 0, 0.2382], ["C", "4c", 0.0265, 0.7855, 0.0418], ["C", "4c", 0.0355, 0.0206, 0.3705], ["C", "4c", 0.0404, 0.8038, 0.1851], ["C", "4c", 0.0689, 0.8493, 0.4542], ["C", "4c", 0.0749, 0.6322, 0.2688], ["C", "4c", 0.0748, 0.7851, 0.9972], ["C", "4c", 0.0804, 0.6169, 0.9069], ["C", "4c", 0.0878, 0.6518, 0.4015], ["C", "4c", 0.1144, 0.9699, 0.0428], ["C", "4c", 0.123, 0.6431, 0.8596], ["C", "4c", 0.138, 0.488, 0.7638], ["C", "4c", 0.1569, 0.9984, 0.9927], ["C", "4c", 0.1605, 0.8352, 0.8997], ["C", "4c", 0.1883, 0.6118, 0.754], ["C", "4c", 0.2003, 0.8219, 0.8319], ["C", "4c", 0.2216, 0.5512, 0.6847], ["C", "4c", 0.2234, 0.4152, 0.2375], ["C", "4c", 0.2349, 0.2024, 0.3107], ["C", "4c", 0.2438, 0.9732, 0.8349], ["H", "4c", 0.0005, 0.1176, 0.8161], ["H", "4c", 0.0222, 0.1512, 0.4043], ["H", "4c", 0.0555, 0.489, 0.8794], ["H", "4c", 0.0786, 0.8655, 0.5433], ["H", "4c", 0.0893, 0.5048, 0.2351], ["H", "4c", 0.1081, 0.4843, 0.6806], ["H", "4c", 0.1091, 0.5327, 0.456], ["H", "4c", 0.1123, 0.0742, 0.1071], ["H", "4c", 0.1467, 0.3238, 0.7956], ["H", "4c", 0.1823, 0.1242, 0.0208], ["H", "4c", 0.1944, 0.5158, 0.2375], ["H", "4c", 0.215, 0.4104, 0.6354], ["H", "4c", 0.249, 0.6128, 0.1148], ["Br", "4c", 0.1869, 0.1057, 0.3984]]}}, "values": {"formation_energy_eV_per_atom": 0.039, "energy_above_hull_meV_per_atom": 168, "cohesive_energy_eV_per_atom": 5.43, "band_gap_eV": 2.46, "gap_is_direct": false, "least_direct_gap_eV": 2.57, "density_g_per_cm3": 1.55, "volume_Å3_per_atom": 10.48, "magnetic_order": "none", "covalent_groups_of_non_metals_per_formula_unit": {"C40H26Br2": 1}, "dimensions_of_bonding": 0, "is_polar": true, "nearest_neighbours_Å": {"C–H": 1.08, "C–C": 1.36, "C–Br": 1.9}, "neighbours": {"C1, C3, C5, C6, C8, C9, C10, C13, C17, C18 and C20": "1 H at 1.08 to 1.09 Å and 2 C at 1.38 to 1.40 Å (C–C–C 118 to 121°)", "C2, C4, C7, C11, C14, C15 and C16": "3 C at 1.36 to 1.51 Å", "C12": "2 H at 1.09 and 1.10 Å (106° apart) and 2 C at 1.51 Å (C–C–C 103°)", "C19": "2 C at 1.39 Å (123° apart) and 1 Br at 1.90 Å", "H1, H2, H3, H4, H5, H6, H7, H8, H9, H10, H11, H12 and H13": "1 C at 1.08 to 1.10 Å", "Br": "1 C at 1.90 Å"}, "lowest_mixture_of_other_formulas": [{"formula": "C", "share_of_atoms": 0.5}, {"formula": "CH4", "space_group": "I-43m", "share_of_atoms": 0.441, "formation_energy_eV_per_atom": -0.258, "structure_is_from": "the Materials Project"}, {"formula": "HBr", "space_group": "Cmc2_1", "share_of_atoms": 0.059, "formation_energy_eV_per_atom": -0.264, "structure_is_from": "the Materials Project"}], "energy_above_that_mixture_meV_per_atom": 168}, "measured": ["Measured at an unlisted temperature: a = 25.721 Å, b = 5.527 Å, c = 11.027 Å and β = 110.52° (Lv et al., CrystEngComm, 2015; COD 7218071). The relaxed volume is 2.9% smaller. In the measured cell, the relaxed fractional coordinates put every atom but H within 0.05 Å of its measured place, and every H within 0.22 Å. A measured place of H is often rough, above all where it was found with X-rays, which hardly see H and put it too near the atom that it is bonded to."], "notes_on_the_results": {"notes": ["DFT reaches this structure both by itself and after a learned potential has taken the relaxation's first steps. No distortion of lower symmetry was looked for, except any that an order of spins or orbitals brings, so the crystal may be unstable against one.", "The strongest bonds, judged by their lengths, form separate C₄₀H₂₆Br₂ groups, and the shortest contact between those is H–H at 2.09 Å. Between atoms other than H it is C–C at 3.46 Å.", "No moments survive from a start with parallel spins.", "The band gap is indirect, from Γ to a point near k = (0, 0.47, 0.5). The least direct gap lies at a point near k = (0, 0.4, 0.5). Here k is in the reciprocal axes of the conventional cell."]}, "run_times": {"relaxation_and_ground_state": ["The learned potential PET-MAD, first guess at the structure, which DFT may not use (68 atoms): 52 s on 4 vCPUs (Intel Xeon).", "r²SCAN+rVV10 single point, 2 runs (68 atoms, 15 k-points, spin-polarised): 14 to 18 s each on 16 vCPUs (AMD EPYC).", "r²SCAN+rVV10 relaxation, 4 runs (68 atoms): from 16 s (10 k-points, 8 steps) to 47 s (10 k-points, 6 steps) on 16 vCPUs, summing to 2.1 min.", "r²SCAN+rVV10 single point with band energies, 2 runs (68 atoms, 15 k-points): 31 s (bands at 31 k-points) and 37 s (bands at 44 k-points) on 16 vCPUs (AMD EPYC).", "Together these used 64 vCPU-minutes."]}}